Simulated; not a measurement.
{"formula": "W3MoSe8", "space_group": "P-6m2", "property": "core-level binding energy in X-ray photoemission", "of": {"line": "Se 3d5/2"}, "method": {"name": "HSE06 without the valence electrons' spin–orbit coupling, with a core electron taken out of one atom in a supercell of 108 atoms, and the valence electrons relaxed (ΔSCF)", "program": "dft", "known_error": "In our tests without moments, this calculation in HSE06 put 15 measured lines of elements past Ti too low by 0.4 to 2.8 eV, so only differences between one element's crystals should be set against measurements."}, "notes": ["The hole leaves the supercell charged. The DFT code adds -0.05 eV for its periodic images, with the electrons' permittivity of 6.4 to 14.8 that it gives in r²SCAN.", "Counted from the valence band's top, an energy tells as much of that top as of the atom's charge, and a spectrum that is counted from the Fermi level would lie higher.", "The sites of Se are numbered as the structure lists them, and a value without a site is the mean over its atoms.", "The energies are the calculation's own, with no measured line to set their scale. In the supercell, the DFT code's search for a lower state of the electrons was off. Satellites, vibrations and surfaces are left out."], "caution": "The crystal's structure or ground state is in some doubt; see the notes after the results.", "structure": {"cell": {"a": 3.301, "c": 26.271}, "sites": [["W", "1a", 0, 0, 0], ["W", "2h", "1/3", "2/3", 0.2502], ["Mo", "1b", 0, 0, 0.5], ["Se", "2g", 0, 0, 0.1869], ["Se", "2g", 0, 0, 0.3136], ["Se", "2h", "1/3", "2/3", 0.0634], ["Se", "2h", "1/3", "2/3", 0.4369]], "relaxed_in": "r²SCAN+rVV10", "starting_structure": "an ordered model of a disordered alloy, made by putting other elements into a structure from the Materials Project or the Crystallography Open Database and relaxing it with the learned potential PET-OMat"}, "values": {"binding_energy_from_the_valence_band_top_eV": 53.5, "binding_energy_from_the_valence_band_top_by_site_eV": {"Se1": 53.52, "Se2": 53.52, "Se3": 53.53, "Se4": 53.43}, "counted_from": "the valence band's top"}, "ground_state": {"method": "r²SCAN+rVV10", "program": "dft", "energy_above_hull_meV_per_atom": 1, "magnetic_order": "none"}, "notes_on_the_results": {"notes": ["The same calculation in plain r²SCAN gives a mean of 54.62 eV. Part of that difference is the core's own, and alike in all of the element's crystals.", "The remaining notes are on the crystal's structure and ground state.", "At its size, the gap in r²SCAN+rVV10 is typically 20 to 40% too narrow, by our tests, and can be under half the real one."]}, "run_times": {"this_property": ["HSE06 single point (12 atoms, 81 k-points): 36 s on 16 vCPUs (AMD EPYC).", "r²SCAN DFPT permittivity and Born charges with their ground state (12 atoms, 242 k-points, further k-points of its own for the field's response): 67 s on 16 vCPUs (AMD EPYC).", "pydefect, image-charge correction: 2 s on 4 vCPUs (AMD EPYC).", "HSE06 ΔSCF core-level binding energy from a ground state and a spin-polarised core-hole run, 4 runs (108 atoms, 9 k-points): 3.1 to 8.6 h each on 32 vCPUs, summing to 27 h.", "r²SCAN+rVV10 single point (12 atoms, 81 k-points): 14 s on 4 vCPUs (AMD EPYC).", "r²SCAN single point (12 atoms, 81 k-points): 8 s on 4 vCPUs (AMD EPYC).", "r²SCAN ΔSCF core-level binding energy from a ground state and a spin-polarised core-hole run, 4 runs (108 atoms, 9 k-points): 11 to 24 min each on 16 vCPUs (AMD EPYC), summing to 76 min.", "Together these used 880 vCPU-hours."]}}